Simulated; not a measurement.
{"property": "segregation of a dopant, solute or vacancy to a planar fault", "host": "Rh", "host_structure": "fcc", "fault": "coherent twin boundary on (1 1 1)", "guest": "Se on a site of Rh", "series": ["Guests on sites of Rh at the coherent twin boundary on (1 1 1) in fcc Rh"], "definition": "A segregation energy is that of the cell with the guest at a site, less that with it at the reference, 8.8 Å from the fault's middle. A negative one means that the fault binds the guest.", "method": "r²SCAN, with plane waves and PAW, in a fixed periodic cell of 192 sites, in which the faults lie 18 Å apart and the guest 9.3 Å from its images. The learned potential PET-MAD, which knows no charge, relaxed 15 starts, with the guest or its neighbours pushed off each site. r²SCAN relaxed every atom, from each ideal site, keeping each start's symmetry. The plane waves faded out smoothly about a cutoff of 450 eV, with Gaussian smearing of 0.2 eV, and energies are taken to zero width. It was relaxed on 4×4×1 k-points, and its energy is on 7×7×2. The DFT code's search for lower electronic states ran on each final structure, on the coarser mesh, and included magnetic ones. PBEsol and RPBE repeated the main sites as single points on r²SCAN's structures, at 360 and 360 eV. The structures were scaled by 0.995 for PBEsol and 1.014 for RPBE, which brings the pure host to that functional's own volume. There is no spin–orbit coupling, and no vibration or temperature. Neighbours are listed out to 3.28 Å, or to 1.22 times the nearest one's distance if that is more.", "known_errors": "No segregation energy has been checked directly. The changes that they imply in an intrinsic fault's energy missed their check against four measured alloys of Cu and Ag, with 5 to 10% of solute: all fell, as measured, but the median error was 75% (8 mJ/m²), and the three of Cu fell too far. Wider or longer cells, or denser k-meshes, moved the energies of ten substitutional solutes in nonmagnetic elemental metals by 0.005 eV (5%) on average, and at most by 0.02. Larger cells weren't tried in compounds. A search with three times the starts and no symmetry changed one of 13 cases drawn at random, none of them an interstitial, by over 0.01 eV. That was Ni in TiN, by 0.06, which can leave its site in several directions. A metal's expansion is an estimate, corrected by the finer mesh's stress and a guessed stiffness, and can differ by 0.05 Å from its relaxed structure's.", "segregation_energy_on_the_site_nearest_the_fault's_middle_eV": {"r2SCAN": -0.093, "PBEsol": -0.103, "RPBE": -0.094}, "agreement": "The methods agree on the sign. They span 0.01, or 10% of their mean size.", "sites": [{"height_ang": 0.0, "segregation_energy_eV": {"r2SCAN": -0.093, "PBEsol": -0.103, "RPBE": -0.094}, "r2SCAN": {"without_the_guest": {"stacking": "hexagonal", "neighbours_ang": "6 Rh at 2.688, 6 Rh at 2.693", "bader_charge_e": -0.01}, "neighbours_ang": "6 Rh at 2.710, 6 Rh at 2.715", "move_off_the_site_ang": 0.0, "bader_charge_e": -0.12, "segregation_on_the_coarser_mesh_eV": -0.109}}, {"height_ang": -2.2, "segregation_energy_eV": {"r2SCAN": -0.05, "PBEsol": -0.053, "RPBE": -0.047}, "r2SCAN": {"without_the_guest": {"stacking": "cubic", "neighbours_ang": "3 Rh at 2.682, 6 Rh at 2.688, 3 Rh at 2.693", "bader_charge_e": 0.01}, "neighbours_ang": "3 Rh at 2.657, 6 Rh at 2.706, 3 Rh at 2.778", "move_off_the_site_ang": 0.07, "bader_charge_e": -0.1, "segregation_on_the_coarser_mesh_eV": -0.093}}, {"height_ang": -4.39, "segregation_energy_eV": {"r2SCAN": 0.005}, "r2SCAN": {"without_the_guest": {"stacking": "cubic", "neighbours_ang": "3 Rh at 2.682, 9 Rh at 2.688", "bader_charge_e": 0.0}, "neighbours_ang": "3 Rh at 2.656, 6 Rh at 2.706, 3 Rh at 2.777", "move_off_the_site_ang": 0.07, "bader_charge_e": -0.11, "segregation_on_the_coarser_mesh_eV": -0.013}}, {"height_ang": -6.58, "segregation_energy_eV": {"r2SCAN": -0.007}, "r2SCAN": {"without_the_guest": {"stacking": "cubic", "neighbours_ang": "12 Rh at 2.688", "bader_charge_e": 0.0}, "neighbours_ang": "3 Rh at 2.691, 6 Rh at 2.705, 3 Rh at 2.751", "move_off_the_site_ang": 0.04, "bader_charge_e": -0.12, "segregation_on_the_coarser_mesh_eV": -0.009}}, {"height_ang": -8.78, "role": "the reference", "stands_at_eV": 0.0, "r2SCAN": {"without_the_guest": {"stacking": "cubic", "neighbours_ang": "12 Rh at 2.688", "bader_charge_e": 0.0}, "neighbours_ang": "6 Rh at 2.705, 6 Rh at 2.720", "move_off_the_site_ang": 0.0, "bader_charge_e": -0.12}}], "change_in_the_fault's_energy_for_each_percent_of_those_sites_mJ_per_m2": {"about": "It's an estimate for dilute guests spread at random, with no segregation. One part sums the energies on the 5 atomic planes of Rh nearest the fault, and is uncertain by about 0.9, from the reference alone. The other is from the fault's own stress, as each per cent changes the lattice by +0.064%, taken as alike along all axes.", "r2SCAN": -5.1, "its_parts": {"from_the_sites": -4.7, "from_the_lattice": -0.5}}, "relaxation_volume_at_the_reference_from_the_cell's_pressure_r2SCAN_ang3": 2.6, "clean_fault_r2SCAN": {"energy_mJ_per_m2": 118, "expansion_along_the_normal_ang": 0.0, "volume_for_each_site_ang3": 13.73}, "perfect_crystal_r2SCAN": {"space_group": "Fm-3m (225)", "unstrained_cell_to_which_the_indices_refer": {"a_ang": 3.801, "b_ang": 3.801, "c_ang": 3.801, "alpha": 90.0, "beta": 90.0, "gamma": 90.0}, "bulk_modulus_at_fixed_shape_and_sites_GPa": 281}, "structures_r2SCAN": {"about": "The atoms are those nearest the guest, in Å from it, with z along the fault's normal.", "cell_ang": [[8.063, -4.655, 0.0], [0.0, 9.311, 0.0], [0.0, 0.0, 35.118]], "at_a_height_of_0.0_ang": ["Se 0.000 0.000 0.000", "Rh 1.348 2.350 0.000", "Rh 2.710 -0.008 0.000", "Rh -1.361 -2.343 0.000", "Rh 1.361 -2.343 0.000", "Rh -2.710 -0.008 0.000", "Rh -1.348 2.350 0.000", "Rh -1.357 0.784 -2.217", "Rh -1.357 0.784 2.217", "Rh 0.000 -1.567 -2.217", "Rh 0.000 -1.567 2.217", "Rh 1.357 0.784 -2.217", "Rh 1.357 0.784 2.217", "Rh -2.686 -1.551 -2.204", "Rh -2.686 -1.551 2.204", "Rh 2.686 -1.551 -2.204", "Rh 2.686 -1.551 2.204", "Rh 0.000 3.101 -2.204", "Rh 0.000 3.101 2.204", "Rh 4.025 2.324 0.000", "Rh 0.000 -4.647 0.000", "Rh -4.025 2.324 0.000", "Rh -1.344 -0.776 -4.394", "Rh -1.344 -0.776 4.394", "Rh 0.000 1.552 -4.394", "Rh 0.000 1.552 4.394", "Rh 1.344 -0.776 -4.394", "Rh 1.344 -0.776 4.394", "Rh -2.692 3.105 -2.208", "Rh -2.692 3.105 2.208"], "at_the_reference": ["Se 0.000 0.000 0.000", "Rh 1.353 2.343 0.000", "Rh 2.705 0.000 0.000", "Rh -1.353 -2.343 0.000", "Rh 1.353 -2.343 0.000", "Rh -2.705 0.000 0.000", "Rh -1.353 2.343 0.000", "Rh 1.357 0.783 -2.223", "Rh -1.357 -0.783 2.223", "Rh 1.357 -0.783 2.223", "Rh 0.000 -1.566 -2.223", "Rh 0.000 1.566 2.223", "Rh -1.357 0.783 -2.223", "Rh 2.683 1.549 2.197", "Rh -2.683 -1.549 -2.197", "Rh 0.000 -3.099 2.197", "Rh 2.683 -1.549 -2.197", "Rh -2.683 1.549 2.197", "Rh 0.000 3.099 -2.197", "Rh 4.032 2.328 0.000", "Rh 0.000 4.655 0.000", "Rh 4.032 -2.328 0.000", "Rh 2.693 -3.106 2.200", "Rh 1.343 -3.885 -2.200", "Rh -1.343 3.885 2.200", "Rh -2.693 3.106 -2.200", "Rh 1.343 0.775 4.404", "Rh -1.343 -0.775 -4.404", "Rh 0.000 -1.551 4.404", "Rh 1.343 -0.775 -4.404"]}, "run_times": ["r²SCAN relaxation of the perfect crystal, in the DFT code (1 atoms): 13 s on 8 vCPUs (AMD EPYC).", "r²SCAN relaxation of a fault, with single points of it and of the perfect crystal, in the DFT code (16 atoms): 461 s on 16 vCPUs (AMD EPYC).", "a search of a guest's sites and forms on the learned potential PET-MAD (192 atoms): 69 s on 16 vCPUs (Intel Xeon).", "r²SCAN runs of the wide cell without a guest, in the DFT code, 2 runs (192 atoms): 305 to 958 s each on 16 vCPUs (AMD EPYC, Intel Xeon).", "r²SCAN relaxation and single point of a guest at one site, in the DFT code, 5 runs (192 atoms): 2,103 to 4,507 s each on 32 vCPUs (AMD EPYC, Intel Xeon).", "PBEsol search for the perfect crystal's volume, in the DFT code (1 atoms): 7 s on 8 vCPUs (AMD EPYC).", "PBEsol single points on r²SCAN's structures, in the DFT code, 3 runs (192 atoms): 1,762 to 3,529 s each on 16 vCPUs (AMD EPYC 9755, Intel Xeon).", "RPBE search for the perfect crystal's volume, in the DFT code (1 atoms): 8 s on 8 vCPUs (AMD EPYC).", "RPBE single points on r²SCAN's structures, in the DFT code, 3 runs (192 atoms): 1,277 to 2,547 s each on 16 vCPUs (Intel Xeon 6975P-C, Intel Xeon Platinum 8488C)."]}